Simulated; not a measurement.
{"formula": "CsHSO4", "space_group": "P2_1/c", "property": "refractive index and optical absorption", "method": {"name": "r²SCAN by independent particles, moved to HSE06's gap, without excitons, local fields, phonons or spin–orbit coupling", "program": "dft", "known_error": "In our tests on 54 crystals with direct gaps over 1.2 eV, it missed the refractive index measured below the gap by 3% on average, while Abbe numbers were about a quarter too high, and absorption near the edge was often only half the measured."}, "notes": ["The onsets share the error of HSE06's gap. In our tests on 19 crystals other than halides to which it gave over 6 eV, HSE06 missed the measured gap, mostly an edge of absorption, by 0.65 eV on average, and was usually too narrow.", "The remaining notes are on the crystal's structure and ground state.", "The gap in r²SCAN is typically 20 to 30% too narrow, by our tests."], "structure": {"cell": {"a": 7.783, "b": 8.172, "c": 7.732, "beta": 110.61}, "sites": [["Cs", "4e", 0.2147, 0.1292, 0.2088], ["H", "4e", 0.3701, 0.7049, 0.9529], ["S", "4e", 0.2479, 0.6316, 0.2216], ["O", "4e", 0.1025, 0.7507, 0.142], ["O", "4e", 0.1951, 0.0014, 0.8167], ["O", "4e", 0.3323, 0.5729, 0.0901], ["O", "4e", 0.4134, 0.727, 0.368]], "relaxed_in": "r²SCAN", "starting_structure": "a measured one from the Crystallography Open Database"}, "values": {"refractive_index_at_long_wavelengths": 1.54, "electronic_permittivity": 2.37, "refractive_index_at_589_nm": 1.55, "refractive_index_at_589_nm_by_polarisation": {"at 49° from a": 1.53, "along b": 1.55, "at 29° from c": 1.56}, "birefringence_at_long_wavelengths": 0.035, "birefringence_at_589_nm": 0.036, "abbe_number": 81, "onset_of_direct_absorption_at_1_per_μm_eV": 8.71, "onset_above_band_gap_eV": 1.33, "onset_of_direct_absorption_at_10_per_μm_eV": 9.24, "direct_absorption_at_589_nm_per_μm": 0, "efficiency_of_an_ideal_solar_cell_0.5_μm_thick_by_direct_absorption_percent": 0.0}, "ground_state": {"method": "r²SCAN", "program": "dft", "energy_above_hull_meV_per_atom": 0, "magnetic_order": "none"}, "notes_on_the_results": {"notes": ["Every transition is moved up by 1.10 eV, which makes the least direct gap 7.38 eV, as in HSE06. That is also its band gap.", "The transition across r²SCAN's least direct gap, at Γ, is forbidden or nearly so: its Kane energy 2|p|²/m is under 0.01 eV. The first transition at that point whose mean Kane energy is 1 eV or more lies 1.87 eV higher.", "Direct absorption that is under 1 per μm, but can still matter in a thick piece, begins at the least direct gap of 7.38 eV.", "Some polarisation reaches 1 per μm at 8.61 eV, and at 8.89 eV all of them do, a spread of 0.28 eV. The first polarisation lies along b and the last at 39° from a, 90° apart.", "Up to 14 eV, the mean ε₂, smoothed, has a peak of 3.0 at 11.0 eV."]}, "run_times": {"this_property": ["HSE06 single point with band energies (28 atoms, 20 k-points, bands at 6 k-points): 30 s on 16 vCPUs (AMD EPYC).", "r²SCAN single point with independent-particle optics (28 atoms, 40 k-points, 101 empty bands): 12 min on 4 vCPUs (AMD EPYC).", "r²SCAN single point with independent-particle optics (28 atoms, 40 k-points, 1 k-point for the optics, 63 empty bands): 16 s on 16 vCPUs (AMD EPYC).", "Together these used 60 vCPU-minutes."]}}